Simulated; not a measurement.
{"property": "capture of carriers at a defect's level", "host": "zinc-blende InP", "formula": "InP", "space_group": "F-43m", "defect": "Ni on a site of In", "symbol": "Ni_In", "level": "(0/-1)", "series": ["Capture at the levels of Ni_In in zinc-blende InP", "Capture at the (0/-1) level of Ni_In in zinc-blende InP, alone and with a neighbouring defect", "Capture at the (0/-1) level of defects on a site of In in zinc-blende InP", "Capture at the (0/-1) level of Ni on a cation's site, in several hosts"], "method": "Every value is calculated by DFT, and not measured, in our plane-wave PAW DFT code. Each is under its method's name: the screened hybrid HSE06; DD-r²SCAN, which is r²SCAN with a share of 1/ε∞ = 0.103 of unscreened exact exchange; the middle-range hybrid HISS; or plain r²SCAN, whose gap is too narrow. The cell has 216 sites, on r²SCAN's lattice, with one mean-value k-point and smooth cutoffs centred on 360 eV (HSE06 and HISS) and 480 eV (DD-r²SCAN and r²SCAN). Each charge's start came from a search of many sites, shapes and spins in r²SCAN and HSE06. HSE06 relaxed those starts. To find two states that a downhill path joins, one charge's structure is then given the other charge and relaxed. Each method relaxed both states at those spins, and followed each along the line through the minima, with closed shells kept unpolarised. Lower electronic states were searched for at both minima's structures, and not at the other points. The points take a looser SCF tolerance than the default, which moved a test's energy by under 0.2 meV. Where the carrier leaves its orbital on the defect, the difference of the two curves is extended as a straight line. Levels have Kumagai and Oba's correction (Phys. Rev. B 89, 195205), and count from that method's own band edges. The ions beyond the cell are added, as a second vibration that a point charge displaces, to the relaxation energies, Huang–Rhys factors, light, barriers and cross-sections. Cross-sections follow Alkauskas, Yan and Van de Walle (Phys. Rev. B 90, 075202), on each method's anharmonic curves. All take HSE06's electron–phonon coupling with the bands within 26 meV of the edge, uncorrected for the cell's charge, and a point charge's Sommerfeld factor at HSE06's harmonic mean mass. That analysis is by our own code. There is no spin–orbit coupling, dispersion term, vibrational entropy or narrowing of the gap by vibrations.", "lab_check": {"result": "This kind missed most of the marks that were set before it was compared with measurements. Only its levels passed. The figures are HSE06's, mostly for Si, Ge and GaN, and no gate oxide or silicon nitride was checked.", "levels": "Passed in HSE06 and DD-r²SCAN, and missed in the other two. 55 of 57 were found, and missed by 0.13 eV on average (10% of the gap), and by up to 0.67. DD-r²SCAN's missed by 0.13, HISS's by 0.18 and r²SCAN's by 0.28. Differences within a host missed by 0.14 eV, which is 90% of their mean size, though those over 0.2 eV had the right sign in 93% of pairs. The only three in oxides (Ga₂O₃ and ZnO) were all about 0.4 eV too shallow (34 to 71% of their depth). HSE06's gaps of GaN and AlN are 8% too narrow, and the other hybrids' 5 to 16% too wide. Oxides' gaps may be further off.", "relaxation_energies": "Missed. 20 were too large by 0.17 eV on average (53% of the measured mean), as an offset and not a factor, and the other hybrids' were larger still. In GaN about 0.07 eV of that comes from how the measured ones are defined. Changes within a host were good to 28%, and those over 0.1 eV had the right sign in 96% of pairs. Ten phonon energies were 37% too low, largely as they leave out the ions beyond the cell.", "light": "Missed. All 16 energies were too low, by 0.45 eV on average (17%; DD-r²SCAN's missed by 12% and HISS's by 11%) and by up to 1.3 in ZnO, though changes over 0.2 eV within a host all had the right sign. Ten widths in GaN were within 11% on average, but their order was unreliable.", "cross_sections": "Missed badly. 30 of 44 got a value. The 16 that release under three times their relaxation energy were off by a median factor of 10, and by up to 10⁵. The other 14 were off by a median factor of about 6,000, and by up to 10¹⁰ or more, nearly all too low, as were all 7 at attractive centres.", "barriers": "Missed. The cross-sections' own had a value for only 11, which missed by 0.02 eV on average, or as much as their size. Of the 16 classical barriers on the curves, 8 were under 0.1 eV, and the rest were 0.12 to 2.3 eV. So a high barrier or a small cross-section here doesn't show that the real capture is slow."}, "known_error": "A random sample, of 69 levels of 25 defects, was repeated in HSE06 in a cell about twice as large, at one k-point. In gaps over 2 eV the levels moved by 0.3% of the gap on average, the relaxation energies by 1.5% of their mean and the barriers by 5% of theirs. In narrower gaps those were 1.3%, 7% and 27%, the last mostly in a few cases. Cross-sections typically moved under twofold, but at worst by over 10⁵ (in Ge). By the later, fuller set of those repeats, about one in nine distances between the minima, and one in seven Huang–Rhys factors, moved by 10% or more. Searching 26 crossings in all coordinates changed their barriers by about 20% of their mean, and lowered 5 by over 0.1 eV. In a small cell, VASP's HSE06 repeated 172 sums of the two relaxation energies to 0.3% of their mean in the wider gaps, and to 0.5% in the narrower. In one more it ended in another electronic state, and was 55% higher. A barrier that rests on an extended curve is rough. Searching 47 defects again, with three times the random moves, found a state that was over 0.1 eV lower at 5 of their 154 stable charges (3%), all in oxides.", "definitions": "Q is the mass-weighted distance along the straight line from the higher charge's minimum (x = 0) to the lower's (x = 1). A charge's relaxation energy is its energy at the other's structure above its own minimum. Its phonon energy is from the cell's curvature along Q about that minimum, and its Huang–Rhys factor counts the phonons in its relaxation. A barrier on the curves is the least classical energy at which the two states meet, with the carrier at its band's edge. Tunnelling or a crossing off the line can make a real activation energy far lower, and a repulsive centre's field adds to it. Marcus's is (released − λ)²/4λ, for the mean relaxation energy λ, where the two are within twofold. A capture is inverted if it releases more than the final charge's relaxation energy. Light's energies are vertical ones, between the level and that band's edge. They're given where they lie in the gap and both charges keep the carrier on the defect, and don't show that it glows. A width is at half height, for a Gaussian. It takes one vibration along the line for all those in the cell, and so is narrower than they would give wherever soft and stiff ones both take part. A cross-section is for direct capture by many phonons alone, into one final structure, and is the coefficient over √(3kT/m), with the density-of-states mass. It leaves out capture through excited or hydrogen-like states, other vibrations, Auger capture and light, so a real one can be far larger. The carrier is taken to be in its band, though many oxides trap holes by themselves. A host's atom between the sites, with an empty site beside it, has sometimes just swung aside by about 1 Å, with its bonds whole. A small v is a vacancy.", "notes_with_values_in_HSE06_unless_they_name_another_method": ["Some of these results are doubtful; see the notes after them."], "band_gap_eV": {"HSE06": 1.35, "DD-r²SCAN": 1.48, "HISS": 1.73, "r²SCAN": 1.03}, "level_above_valence_band_eV": {"HSE06": 0.19, "DD-r²SCAN": 0.36, "HISS": 0.12, "r²SCAN": 0.38}, "distance_between_the_minima_u½Å": {"HSE06": 2.15, "DD-r²SCAN": 2.14, "HISS": 2.18, "r²SCAN": 2.17}, "longest_move_of_an_atom_Å": {"HSE06": 0.16, "DD-r²SCAN": 0.15, "HISS": 0.13, "r²SCAN": 0.12}, "part_of_each_relaxation_energy_from_ions_beyond_the_cell_eV": 0.03, "states": [{"charge": 0, "net_spin_μB": 3, "structure_in_HSE06": "One Ni lies on a 4-fold site of In, with 4 P at 2.33 Å.", "relaxation_energy_eV": {"HSE06": 0.16, "DD-r²SCAN": 0.17, "HISS": 0.13, "r²SCAN": 0.13}, "phonon_energy_meV": {"HSE06": 16, "DD-r²SCAN": 16, "HISS": 14, "r²SCAN": 14}, "Huang_Rhys_factor": {"HSE06": 9.1, "DD-r²SCAN": 9.3, "HISS": 8.1, "r²SCAN": 8.4}}, {"charge": -1, "net_spin_μB": 2, "structure_in_HSE06": "One Ni lies on a 4-fold site of In, with 4 P at 2.37 to 2.38 Å.", "relaxation_energy_eV": {"HSE06": 0.18, "DD-r²SCAN": 0.18, "HISS": 0.1, "r²SCAN": 0.14}, "phonon_energy_meV": {"HSE06": 17, "DD-r²SCAN": 17, "HISS": 15, "r²SCAN": 14}, "Huang_Rhys_factor": {"HSE06": 9.9, "DD-r²SCAN": 9.6, "HISS": 5.7, "r²SCAN": 8.5}}], "electron_capture": {"reaction": "Ni_In(0) + e⁻ → Ni_In(-1)", "centre": "neutral", "energy_released_eV": {"HSE06": 1.16, "DD-r²SCAN": 1.12, "HISS": 1.61, "r²SCAN": 0.65}, "barrier_rests_on_an_extended_curve_in": "HSE06, DD-r²SCAN, HISS and r²SCAN", "barrier_on_the_curves_eV": {"HSE06": 1.22, "DD-r²SCAN": 1.16, "HISS": "over 2.5", "r²SCAN": 0.43}, "Marcus's_barrier_eV": {"HSE06": 1.42, "DD-r²SCAN": 1.3, "HISS": "over 2.5", "r²SCAN": 0.47}, "emitted_light_eV": {"HSE06": 0.98, "DD-r²SCAN": 0.94, "HISS": 1.51, "r²SCAN": 0.51}, "its_width_at_0_K_eV": {"HSE06": 0.15, "DD-r²SCAN": 0.14, "r²SCAN": 0.12}, "absorbed_light_that_frees_the_carrier_eV": {"HSE06": 1.33, "DD-r²SCAN": 1.28, "r²SCAN": 0.78}, "doubts_on_the_cross_section": "In HSE06 the capture releases over three times its relaxation energy, where one vibration gives far too little, and other routes usually take over.", "direct_multiphonon_cross_section_at_300_K_cm²": {"HSE06": "under 1e-24", "DD-r²SCAN": "under 1e-24", "HISS": "under 1e-24", "r²SCAN": 4.3e-21}, "in_HSE06": {"coupling_eV_per_u½Å": 0.0056, "coupling_taken_at": "Ni_In(0)", "Sommerfeld_factor_at_300_K": 1.0}}, "hole_capture": {"reaction": "Ni_In(-1) + h⁺ → Ni_In(0)", "centre": "attractive", "energy_released_eV": {"HSE06": 0.19, "DD-r²SCAN": 0.36, "HISS": 0.12, "r²SCAN": 0.38}, "barrier_rests_on_an_extended_curve_in": "HSE06 and DD-r²SCAN", "barrier_on_the_curves_eV": {"HSE06": 0.0, "DD-r²SCAN": 0.06, "HISS": 0.0, "r²SCAN": 0.13}, "Marcus's_barrier_eV": {"HSE06": 0.0, "DD-r²SCAN": 0.05, "HISS": 0.0, "r²SCAN": 0.11}, "emitted_light_eV": {"DD-r²SCAN": 0.2, "r²SCAN": 0.25}, "its_width_at_0_K_eV": {"DD-r²SCAN": 0.13, "r²SCAN": 0.12}, "absorbed_light_that_frees_the_carrier_eV": {"HSE06": 0.37, "DD-r²SCAN": 0.54, "HISS": 0.22, "r²SCAN": 0.52}, "doubts_on_the_cross_section": "An attractive centre often captures much faster through its hydrogen-like states.", "direct_multiphonon_cross_section_at_300_K_cm²": {"HSE06": 9.3e-15, "DD-r²SCAN": 1.9e-15, "HISS": 8.6e-15, "r²SCAN": 3.6e-16}, "its_range_among_the_hybrids_in_decades": 0.7, "in_HSE06": {"coupling_eV_per_u½Å": 0.0043, "coupling_taken_at": "Ni_In(0)", "Sommerfeld_factor_at_300_K": 5.4, "coefficient_at_300_K_cm³_per_s": 1.3e-07, "cross_section_cm²": {"150 K": 2.2e-14, "450 K": 5.4e-15}, "its_activation_energy_near_300_K_eV": -0.03}}, "agreement_between_methods": {"the_level_lies": {"in the gap's lower half": "HSE06, DD-r²SCAN, HISS and r²SCAN"}, "the_lower_barrier_on_the_curves_is": {"the hole's": "HSE06, DD-r²SCAN, HISS and r²SCAN"}, "the_electron's_capture_is": {"inverted": "HSE06, DD-r²SCAN, HISS and r²SCAN"}, "the_hole's_capture_is": {"inverted": "HSE06, DD-r²SCAN and r²SCAN", "not inverted": "HISS"}, "range_of_λ_among_the_hybrids_as_percent_of_its_mean": 36}, "atoms_in_HSE06": {"orbital_that_takes_the_carrier": "By Löwdin's projections at x = 0.5 and one k-point, which can make like atoms differ, it has 59% on Ni1 (mostly d) and 17% on P1 (mostly p), and 2% on the half of the atoms that is furthest from the defect.", "bonds_and_near_distances_that_change_most_Å_from_0_to_-1": ["P1–Ni1 2.327 → 2.385", "P2–Ni1 2.328 → 2.373", "P3–Ni1 2.328 → 2.373", "P4–Ni1 2.329 → 2.374", "In2–P1 2.579 → 2.539", "In1–P1 2.579 → 2.539"], "columns": "atom | place at x = 0, in Å from the defect's middle | move to x = 1, in Å | moments at x = 0 and 1, in μB | Bader charges likewise", "nearest_atoms": ["Ni1 | 0.00 0.00 0.00 | -0.05 0.06 -0.06 | 1.56 1.55 | 0.55 0.64", "P1 | -1.34 1.34 -1.34 | -0.09 0.09 -0.09 | 0.15 0.02 | -0.88 -0.98", "P2 | 1.34 1.36 1.33 | 0.02 -0.03 0.02 | 0.19 0.07 | -0.86 -0.91", "P3 | 1.34 -1.34 -1.36 | 0.02 -0.02 0.03 | 0.19 0.07 | -0.86 -0.91", "P4 | -1.36 -1.34 1.34 | 0.03 -0.02 0.02 | 0.20 0.07 | -0.86 -0.91", "In1 | -2.91 2.91 -0.02 | -0.03 0.03 -0.02 | 0.02 0.01 | 0.98 0.98", "In2 | -2.91 0.02 -2.91 | -0.03 0.02 -0.03 | 0.02 0.01 | 0.98 0.98"]}, "curves_in_HSE06": {"columns": "x | Q in u½Å | the cell's energy in eV above its own minimum, of Ni_In(0) | of Ni_In(-1). Brackets mark a point that the curve leaves out, as one charge's electrons are changing their state there or before it, and a dash one that wasn't obtained.", "points": ["-4.38 | -9.41 | 2.573 | –", "-3.16 | -6.79 | 1.387 | –", "-2.05 | -4.39 | 0.594 | –", "-0.98 | -2.11 | 0.139 | (0.454)", "0.00 | 0.00 | 0.000 | 0.155", "0.25 | 0.54 | 0.009 | 0.087", "0.50 | 1.07 | 0.036 | 0.039", "0.75 | 1.61 | 0.081 | 0.010", "1.00 | 2.15 | 0.136 | 0.000", "1.95 | 4.18 | (0.305) | 0.140", "2.96 | 6.36 | – | 0.597", "4.01 | 8.61 | – | 1.394", "5.14 | 11.02 | – | 2.590"]}, "host_crystal": {"primitive_cell_Å": ["2.9534 -2.9534 0.0000", "-2.9534 0.0000 -2.9533", "2.9534 2.9534 0.0000"], "supercell_matrix": [[-3, -6, -3], [-3, 0, 3], [-3, 0, -3]], "nearest_image_Å": 17.7, "means_over_directions_in_r²SCAN": {"optical_permittivity": 9.74, "static_permittivity": 12.7, "mean_longitudinal_optical_phonon_meV": 42}, "masses_of_one_band_and_valley_in_HSE06": {"electron": {"density_of_states": 0.081, "harmonic_mean": 0.081}, "hole": {"density_of_states": 0.68, "harmonic_mean": 0.17}}}, "notes_on_the_results": {"notes_with_values_in_HSE06_unless_they_name_another_method": ["At the other charge's structure Ni_In(0) has a lower electronic state than the one whose values are given: by 0.05 eV in HISS (net spin 1 μB).", "In HSE06 and HISS a second electron changes its orbital between the two states, so a real capture probably passes through an excited state.", "In HISS the carrier changes its orbital on the defect between the minima. The curves keep to one orbital, so barriers beyond that change are less sure.", "In this host bonds that should be equal can come out slightly unequal. "]}, "run_times": ["HSE06 relaxation and search for lower electronic states in our DFT code, 3 runs (216 atoms): 62 to 89 s each on one H100.", "HSE06 in our DFT code: both charges' relaxations, the points of both curves, and the searches for lower electronic states (216 atoms): 801 s on one H100.", "HSE06 relaxation of the perfect supercell, and band edges in the primitive cell, in our DFT code (216 atoms): 14 s on one H100.", "HSE06 electron–phonon couplings with the band edges in our DFT code (216 atoms): 249 s on one H100.", "DD-r²SCAN in our DFT code: both charges' relaxations, the points of both curves, and the searches for lower electronic states (216 atoms): 997 s on one H100.", "DD-r²SCAN relaxation of the perfect supercell, and band edges in the primitive cell, in our DFT code (216 atoms): 17 s on one H100.", "HISS in our DFT code: both charges' relaxations, the points of both curves, and the searches for lower electronic states (216 atoms): 915 s on one H100.", "HISS relaxation of the perfect supercell, and band edges in the primitive cell, in our DFT code (216 atoms): 27 s on one H100.", "r²SCAN in our DFT code: both charges' relaxations, the points of both curves, and the searches for lower electronic states (216 atoms): 5,142 s on 32 vCPUs (AMD EPYC 9755).", "r²SCAN relaxation of the perfect supercell, and band edges in the primitive cell, in our DFT code (216 atoms): 219 s on 32 vCPUs (Intel Xeon)."]}